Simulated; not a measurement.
{"formula": "Dy2Co(SO4)2(TeO3)2", "space_group": "P-1", "property": "phonon spectrum", "method": {"name": "harmonic phonons by finite displacements in r²SCAN+U", "program": "Our DFT code for the forces and phonopy 4.13 for the interpolation, with our own scripts for the force constants and sums", "known_error": "In our tests of r²SCAN on magnetic insulators, mostly with a U, the highest optical frequency at Γ, without any longitudinal shift, was typically 1% from the measured one and at worst 35% (17 crystals), and the entropy, which lacks the spins' part, up to 22% too low (4)."}, "notes": ["The force constants are from frozen waves at 8 distinct wavevectors, on a superlattice that is at least 10 Å across.", "The LO–TO splitting is from Born charges and ε∞ found by perturbation theory in our DFT code with PBEsol+U, on the crystal as relaxed in PBEsol+U, with a U of 3.32 eV on Co, so the longitudinal modes and the highest frequency are less sure than the rest.", "The optical frequencies at Γ are without the shift of the longitudinal modes.", "The sums over the modes are given whether or not the crystal survives to each temperature, and leave out anharmonicity, thermal expansion and the spins' part.", "The sums also lack the part of the 4f electrons that are held in the core.", "An instability between the calculated wavevectors could be missed, as could a weak one to a uniform strain.", "The Debye temperature is that of a Debye spectrum with the same mean frequency, and can lie far from the usual one, which rests on the sound waves.", "The dispersion's lines are in the reciprocal axes of the conventional cell, and run from Γ up to the wave that doubles the primitive cell. A point with * is interpolated, which is least sure for the lowest branches, and can make a real mode imaginary. At ζ = 0 the longitudinal modes have their shift for that direction.", "Wavevectors q are in the reciprocal axes of the conventional cell.", "Our tests of these vibrations against measurement had no crystal with a partly filled 4f shell in the core.", "The values leave out spin–orbit coupling.", "The remaining notes are on the crystal's structure and ground state.", "Dy is calculated as trivalent, with its 4f electrons held in the core, so their moment and levels are left out. Its PAW file is pslibrary's, regenerated with an added f projector that was set by agreement with VASP.", "VASP's runs for spin–orbit coupling didn't start from the ground state's filling of the orbitals, and with a U they may have ended in others.", "In our tests on oxides, the gap in r²SCAN with a U missed measured ones by 0.5 eV on average, and was about as often too wide as too narrow.", "The ground state's values with spin–orbit coupling are our DFT code's without it, plus the changes that VASP finds in r²SCAN+U, since our DFT code can't add it with our PAW files that hold 4f electrons in the core.", "r²SCAN+U can choose the wrong magnetic order, or give one to a crystal that really has none."], "caution": "The crystal's structure or ground state is in some doubt; see the notes after the results.", "values": {"has_imaginary_modes": false, "highest_frequency_cm-1": 1222, "optical_frequencies_at_gamma_cm-1": [64, 86, 94, 99, 103, 117, 125, 134, 138, 144, 156, 160, 164, 166, 171, 174, 186, 187, 195, 196, 204, 219, 228, 230, 247, 250, 270, 271, 297, 314, 370, 378, 414, 419, 426, 435, 459, 476, 485, 485, 586, 593, 598, 600, 635, 648, 660, 661, 703, 714, 766, 781, 997, 1010, 1063, 1095, 1133, 1138, 1148, 1162], "highest_longitudinal_frequency_at_gamma_cm-1": 1221, "frequencies_at_zone_boundary_cm-1": {"q = (0, 1/2, 0)": [26, 48, 60, 66, 84, 88, 95, 107, 113, 127, 132, 134, 143, 148, 158, 162, 171, 173, 180, 185, 189, 197, 197, 206, 213, 221, 244, 251, 256, 264, 274, 318, 324, 359, 400, 409, 418, 426, 434, 463, 478, 485, 487, 593, 594, 600, 600, 647, 654, 660, 669, 713, 726, 763, 784, 1004, 1009, 1088, 1096, 1130, 1138, 1150, 1179], "q = (0, 1/2, 1/2)": [39, 48, 55, 80, 86, 91, 95, 110, 113, 129, 130, 140, 142, 148, 150, 162, 162, 177, 184, 186, 190, 193, 200, 220, 222, 228, 239, 240, 249, 264, 279, 304, 320, 371, 377, 414, 416, 424, 443, 453, 483, 484, 502, 586, 596, 601, 605, 638, 650, 664, 667, 705, 715, 781, 781, 997, 1011, 1064, 1098, 1136, 1140, 1146, 1222], "q = (0, 0, 1/2)": [52, 54, 57, 71, 72, 88, 106, 106, 116, 122, 125, 139, 144, 145, 153, 157, 172, 176, 185, 188, 192, 198, 200, 205, 219, 222, 229, 253, 260, 265, 280, 314, 320, 359, 395, 413, 420, 425, 435, 470, 479, 486, 488, 591, 595, 595, 599, 650, 654, 662, 668, 710, 712, 770, 789, 1003, 1009, 1085, 1093, 1134, 1140, 1157, 1184], "q = (1/2, 0, 0)": [56, 64, 69, 80, 90, 103, 109, 110, 116, 121, 131, 133, 136, 144, 157, 165, 168, 171, 183, 186, 192, 204, 205, 217, 220, 221, 248, 249, 255, 275, 280, 287, 312, 368, 401, 406, 423, 429, 435, 456, 464, 485, 500, 594, 595, 597, 600, 658, 662, 662, 673, 691, 755, 768, 775, 998, 1008, 1062, 1097, 1138, 1138, 1169, 1192], "q = (1/2, 1/2, 1/2)": [57, 68, 69, 79, 94, 99, 101, 114, 116, 120, 131, 132, 139, 142, 148, 172, 172, 179, 180, 182, 193, 196, 205, 211, 222, 223, 249, 256, 258, 265, 280, 285, 317, 366, 402, 417, 424, 429, 429, 457, 460, 485, 504, 591, 596, 596, 598, 654, 656, 664, 674, 692, 756, 768, 773, 998, 1008, 1062, 1098, 1134, 1139, 1179, 1182], "q = (1/2, 0, 1/2)": [64, 67, 71, 83, 84, 95, 98, 106, 114, 121, 127, 130, 140, 150, 154, 168, 169, 175, 180, 187, 195, 197, 203, 220, 222, 223, 243, 260, 263, 269, 277, 281, 320, 380, 391, 413, 418, 425, 437, 449, 470, 484, 502, 591, 593, 599, 600, 654, 657, 661, 665, 716, 749, 764, 775, 1000, 1007, 1065, 1088, 1136, 1141, 1167, 1199], "q = (1/2, 1/2, 0)": [65, 73, 77, 77, 94, 99, 100, 108, 111, 121, 133, 134, 135, 146, 148, 162, 168, 178, 178, 182, 198, 205, 208, 209, 220, 224, 244, 260, 261, 269, 280, 282, 320, 378, 389, 404, 421, 429, 443, 458, 464, 487, 493, 590, 594, 596, 600, 651, 656, 664, 666, 713, 748, 767, 772, 1000, 1006, 1065, 1086, 1133, 1150, 1174, 1183]}, "dispersion_cm-1": {"(ζ, 0, 0)": {"ζ = 0": [0, 0, 0, 64, 86, 95, 99, 104, 117, 125, 134, 140, 144, 156, 161, 166, 171, 171, 174, 186, 190, 196, 200, 207, 222, 228, 230, 250, 264, 270, 288, 309, 314, 370, 378, 416, 419, 435, 436, 459, 484, 485, 495, 590, 593, 598, 600, 643, 648, 661, 665, 714, 743, 766, 781, 997, 1010, 1063, 1095, 1138, 1148, 1162, 1179], "ζ = 1/4*": [35, 40, 63, 83, 87, 94, 102, 106, 122, 124, 132, 133, 138, 146, 158, 163, 167, 175, 179, 189, 193, 195, 202, 206, 220, 227, 241, 262, 264, 270, 273, 298, 316, 369, 389, 412, 419, 433, 436, 460, 471, 485, 500, 591, 594, 596, 601, 647, 659, 662, 664, 704, 753, 763, 780, 998, 1009, 1062, 1097, 1138, 1144, 1163, 1186], "ζ = 1/2": [56, 64, 69, 80, 90, 103, 109, 110, 116, 121, 131, 133, 136, 144, 157, 165, 168, 171, 183, 186, 192, 204, 205, 217, 220, 221, 248, 249, 255, 275, 280, 287, 312, 368, 401, 406, 423, 429, 435, 456, 464, 485, 500, 594, 595, 597, 600, 658, 662, 662, 673, 691, 755, 768, 775, 998, 1008, 1062, 1097, 1138, 1138, 1169, 1192]}, "(0, ζ, 0)": {"ζ = 0": [0, 0, 0, 64, 86, 94, 99, 104, 117, 130, 134, 142, 144, 156, 161, 166, 166, 171, 174, 186, 187, 195, 196, 208, 228, 229, 230, 248, 255, 270, 275, 314, 328, 370, 388, 415, 419, 426, 435, 459, 477, 485, 485, 587, 593, 600, 604, 648, 654, 661, 666, 714, 728, 766, 781, 1003, 1010, 1083, 1095, 1134, 1138, 1148, 1179], "ζ = 1/4*": [19, 30, 49, 66, 75, 89, 100, 111, 118, 121, 130, 141, 149, 152, 158, 163, 168, 172, 177, 185, 188, 195, 198, 207, 221, 226, 235, 251, 255, 267, 275, 316, 326, 364, 394, 412, 420, 424, 436, 461, 478, 484, 486, 590, 595, 599, 603, 647, 654, 660, 668, 713, 727, 765, 783, 1003, 1010, 1085, 1095, 1132, 1138, 1149, 1179], "ζ = 1/2": [26, 48, 60, 66, 84, 88, 95, 107, 113, 127, 132, 134, 143, 148, 158, 162, 171, 173, 180, 185, 189, 197, 197, 206, 213, 221, 244, 251, 256, 264, 274, 318, 324, 359, 400, 409, 418, 426, 434, 463, 478, 485, 487, 593, 594, 600, 600, 647, 654, 660, 669, 713, 726, 763, 784, 1004, 1009, 1088, 1096, 1130, 1138, 1150, 1179]}, "(0, 0, ζ)": {"ζ = 0": [0, 0, 0, 64, 86, 95, 99, 106, 117, 125, 134, 139, 144, 156, 163, 165, 166, 171, 179, 186, 193, 196, 196, 218, 221, 228, 230, 247, 254, 270, 273, 314, 318, 370, 386, 414, 419, 426, 435, 459, 485, 485, 494, 587, 593, 598, 600, 648, 655, 661, 664, 711, 714, 781, 781, 1001, 1010, 1081, 1095, 1137, 1138, 1148, 1186], "ζ = 1/4*": [30, 33, 44, 64, 87, 90, 97, 112, 119, 121, 126, 137, 144, 153, 159, 161, 168, 171, 184, 188, 191, 196, 203, 212, 216, 227, 230, 252, 256, 267, 276, 313, 320, 364, 392, 414, 419, 426, 436, 464, 482, 486, 491, 589, 594, 597, 600, 649, 655, 661, 667, 710, 714, 774, 787, 1003, 1010, 1083, 1094, 1135, 1140, 1152, 1186], "ζ = 1/2": [52, 54, 57, 71, 72, 88, 106, 106, 116, 122, 125, 139, 144, 145, 153, 157, 172, 176, 185, 188, 192, 198, 200, 205, 219, 222, 229, 253, 260, 265, 280, 314, 320, 359, 395, 413, 420, 425, 435, 470, 479, 486, 488, 591, 595, 595, 599, 650, 654, 662, 668, 710, 712, 770, 789, 1003, 1009, 1085, 1093, 1134, 1140, 1157, 1184]}}, "density_of_states": {"bin_width_cm-1": 100, "percent_of_modes": [10, 25, 16, 5, 12, 6, 8, 6, 0, 1, 5, 6, 0]}, "mean_frequency_cm-1": 425, "mean_frequency_by_element_cm-1": {"Dy": 131, "Co": 215, "Te": 188, "S": 687, "O": 479}, "debye_temperature_of_the_mean_frequency_K": 816, "widest_gap_cm-1": 208, "branch_groups": [{"branches": 33, "range_cm-1": [0, 331], "kinetic_energy_percent": {"O": 52, "Dy": 18, "Te": 16}}, {"branches": 10, "range_cm-1": [359, 513], "kinetic_energy_percent": {"O": 94}}, {"branches": 4, "range_cm-1": [586, 606], "kinetic_energy_percent": {"O": 77, "S": 22}}, {"branches": 8, "range_cm-1": [635, 789], "kinetic_energy_percent": {"O": 88}}, {"branches": 2, "range_cm-1": [997, 1011], "kinetic_energy_percent": {"O": 96}}, {"branches": 2, "range_cm-1": [1061, 1107], "kinetic_energy_percent": {"O": 62, "S": 38}}, {"branches": 4, "range_cm-1": [1130, 1222], "kinetic_energy_percent": {"O": 56, "S": 44}}], "zero_point_energy_meV_per_atom": 79.1, "vibrational_free_energy_meV_per_atom": {"50 K": 79, "100 K": 77, "200 K": 66, "298 K": 49, "600 K": -38, "1000 K": -206}, "vibrational_entropy_J_per_K_mol_atoms": {"50 K": 1.8, "100 K": 5.9, "200 K": 13.8, "298 K": 20.1, "600 K": 34.2, "1000 K": 46.0}, "isochoric_heat_capacity_J_per_K_mol_atoms": {"50 K": 3.6, "100 K": 8.5, "200 K": 14.3, "298 K": 17.6, "600 K": 22.1, "1000 K": 23.8}, "isochoric_specific_heat_at_298_K_J_per_g_K": 0.399, "mean_on_site_force_constant_N_per_m": {"Dy": 212, "Co": 192, "Te": 492, "S": 1234, "O": 304}, "rms_displacement_along_one_axis_at_298_K_Å": {"Dy": 0.081, "Co": 0.084, "Te": 0.084, "S": 0.085, "O": 0.11}, "rms_displacement_along_one_axis_at_0_K_Å": {"Dy": 0.032, "Co": 0.041, "Te": 0.034, "S": 0.042, "O": 0.061}, "rms_displacement_by_axis_at_298_K_Å": {"Dy": {"a": 0.084, "b": 0.078, "c": 0.082}, "Co": {"a": 0.083, "b": 0.087, "c": 0.081}, "Te": {"a": 0.078, "b": 0.085, "c": 0.083}, "S": {"a": 0.095, "b": 0.079, "c": 0.08}, "O": {"a": 0.115, "b": 0.108, "c": 0.106}}}, "structure": {"cell": {"a": 5.258, "b": 7.797, "c": 8.08, "alpha": 64.59, "beta": 72.83, "gamma": 85.89}, "sites": [["Dy", "2i", 0.0795, 0.2512, 0.5183], ["Co", "1a", 0, 0, 0], ["Te", "2i", 0.4845, 0.7262, 0.1619], ["S", "2i", 0.2338, 0.7546, 0.7485], ["O", "2i", 0.0941, 0.5936, 0.7549], ["O", "2i", 0.1305, 0.7746, 0.929], ["O", "2i", 0.1787, 0.9251, 0.5858], ["O", "2i", 0.2494, 0.5603, 0.3967], ["O", "2i", 0.2521, 0.9221, 0.1699], ["O", "2i", 0.2759, 0.1945, 0.7484], ["O", "2i", 0.4777, 0.2703, 0.2874]], "relaxed_in": "r²SCAN+U (U = 2.3 eV on Co)", "starting_structure": "a calculated one from the Materials Project"}, "ground_state": {"method": "r²SCAN+U", "program": "our DFT code", "energy_above_hull_meV_per_atom": 0, "magnetic_order_without_4f_moments": "ferromagnetic", "kind_of_order_is_decided_in_this_method": false}, "notes_on_the_results": {"notes": ["The zone's boundary is listed only where a wave doubles the cell. The softest mode there has 34% of its kinetic energy on Dy, 32% on O, 19% on Te and 11% on S, and moves the atoms mostly along a. O moves furthest.", "The forces are those of its calculated ferromagnetic order at 0 K.", "The remaining notes are on the crystal's structure and ground state.", "The magnetic order is undecided, since the lowest states are too close to rank with confidence."]}, "run_times": {"this_property": ["Our DFT code, r²SCAN+U single point, 308 runs (spin-polarised): from 20 s (21 atoms, 64 k-points) to 2.2 min (42 atoms, 32 k-points) on 16 vCPUs, summing to 5.9 h.", "Our DFT code, PBEsol+U single point, 3 runs (21 atoms, spin-polarised): from 21 s to 82 s (both of those: 45 k-points) on 16 vCPUs (AMD EPYC), summing to 3.0 min.", "Our DFT code, PBEsol+U single point, 2 runs (21 atoms, 24 k-points, spin-polarised, light settings): 20 to 28 s each on 4 vCPUs (AMD EPYC).", "Our DFT code, PBEsol+U search for the lowest filling of the orbitals, 2 runs (21 atoms, 12 k-points, spin-polarised, light settings): 18 to 60 s each on 4 vCPUs (AMD EPYC).", "Our DFT code, PBEsol+U relaxation (21 atoms, 45 k-points, spin-polarised, 13 steps): 3.3 min on 16 vCPUs (AMD EPYC).", "Our DFT code, PBEsol+U single point with band energies, 3 runs (21 atoms, 175 k-points, spin-polarised): from 49 s (bands at 15 k-points) to 71 s (bands at 151 k-points) on 16 vCPUs (AMD EPYC), summing to 3.1 min.", "Our DFT code, PBEsol+U DFPT permittivity and Born charges with their ground state (21 atoms, 45 k-points, spin-polarised): 3.2 min on 16 vCPUs (AMD EPYC).", "phonopy, phonon spectrum and thermal properties from given force constants (21 atoms): 9 s on 4 vCPUs (AMD EPYC).", "phonopy, phonon density of states from given force constants (21 atoms): 4 s on 4 vCPUs (AMD EPYC).", "phonopy, phonon dispersion from given force constants (21 atoms): 2 s on 4 vCPUs (AMD EPYC).", "Together these used 98 vCPU-hours."]}}